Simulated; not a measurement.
{"formula": "PbBiSbO6", "space_group": "P-31c", "property": "spin–orbit splittings at the band edges", "method": {"name": "r²SCAN with spin–orbit coupling", "program": "dft", "known_error": "In our tests on 11 semiconductors with no atom heavier than tellurium, r²SCAN's split-off energies were typically 5% under the measured ones (in Carrier and Wei, arXiv:cond-mat/0403409), while its gaps are usually too narrow, and its spin splittings have had only one test against measurement (Sakano et al., arXiv:1205.3005)."}, "notes": ["The bands, and so the gap, were made self-consistent with spin–orbit coupling, with no atom moved.", "The crystal has an inversion, which with time reversal keeps every level twofold, so no band's spins are split.", "Coordinates of k are in the reciprocal axes of the conventional cell.", "The remaining notes are on the crystal's structure and ground state.", "The gap in r²SCAN is typically 20 to 30% too narrow, by our tests.", "With spin–orbit coupling a gap in r²SCAN is usually too narrow, so it needn't be nearer the real one than the gap without."], "structure": {"cell": {"a": 5.491, "c": 9.83}, "sites": [["Pb", "2c", "1/3", "2/3", 0.25], ["Bi", "2b", 0, 0, 0], ["Sb", "2d", "2/3", "1/3", 0.25], ["O", "12i", 0.0243, 0.3716, 0.6368]], "relaxed_in": "r²SCAN", "starting_structure": "a calculated one from the Alexandria database"}, "values": {"r²SCAN_gap_without_the_coupling_eV": 1.77, "r²SCAN_gap_with_the_coupling_eV": 1.63, "valence_top_at": "near k = (0.33, 0.33, 0.33)", "conduction_bottom_at": "Γ", "valence_spin_splitting_meV": 0, "valence_spin_splitting_coefficient_α_eV_Å": 0, "conduction_spin_splitting_meV": 0, "conduction_spin_splitting_coefficient_α_eV_Å": 0}, "ground_state": {"method": "r²SCAN", "program": "dft", "energy_above_hull_meV_per_atom": 37, "magnetic_order": "none"}, "notes_on_the_results": {"notes": ["Without the coupling, neither edge is a threefold level that lies clear of the other bands, so no split-off energy is given."]}, "run_times": {"this_property": ["r²SCAN+SOC single point with band energies (18 atoms, 48 k-points, with a search for the band edges over many further k-points): 19 s on 16 vCPUs (Intel Xeon)."]}}